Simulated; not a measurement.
{"formula": "YAlO3", "space_group": "P6_3/mmc", "property": "the band gap in LAK, TASK, mTASK or HLE17, semilocal stand-ins for a hybrid", "method": {"name": "a meta-GGA made for gaps, starting from the crystal as relaxed in r²SCAN", "program": "VASP 6.6.1", "settings": {"functional": "mTASK"}, "run_in": "mTASK", "in_general": "Each meta-GGA is self-consistent on the ground state's structure and magnetic order, without spin–orbit coupling. In our tests against measured gaps, mean errors for s–p semiconductors and wide-gap insulators were: TASK +0.1 and −0.5 eV, mTASK +0.4 and +0.5, LAK −0.2 and −2.4, HLE17 −0.3 and −1.7, and r²SCAN −0.6 and −2.5. All were low for oxides with empty d shells, and TASK averaged −0.7 in oxides and fluorides. VASP gives the levels, and our own scripts find the band edges. Any check in GPAW calls Libxc through a wrapper of our own for LAK and HLE17, and makes some of its PAW files afresh.", "caveats": ["This hexagonal YAlO₃ follows an early report. A later study finds that compound to hold carbonate."]}, "values": {"band_gap_in_mTASK_in_eV": 6.39, "excess_of_the_least_direct_gap_over_the_band_gap_in_mTASK_in_eV": 0.32}, "structure": {"cell": {"a": 3.456, "c": 11.365}, "sites": [["Y", "2a", 0, 0, 0], ["Al", "2c", "1/3", "2/3", 0.25], ["O", "2b", 0, 0, 0.25], ["O", "4f", "1/3", "2/3", 0.0916]], "relaxed_in": "r²SCAN", "starting_structure": "a calculated one from the Materials Project"}, "notes_on_the_results": {"notes": ["Band gap in mTASK, by VASP, on the structure that r²SCAN gave: 6.39 eV, indirect, from K to Γ. The least direct gap is 6.71 eV, at Γ.", "Band gap in r²SCAN itself, by our DFT code in the ground state: 4.37 eV, indirect, from K to Γ."]}, "run_times": {"this_calculation": ["VASP, mTASK ground state and band-edge search (10 atoms, 98 k-points): 88 s on 16 vCPUs (AMD EPYC)."]}}